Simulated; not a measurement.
{"formula": "Na2CO3·10H2O", "space_group": "Cc", "property": "effective masses", "method": {"name": "r²SCAN+rVV10 without spin–orbit coupling or phonons, as the bare bands' conductivity masses, averaged over each edge's carriers at 300 K", "program": "The DFT code and BoltzTraP2 26.3.1"}, "notes": ["A carrier's mass is the harmonic mean over directions.", "The distance to the next band is the least at one k-point, among the states within 0.1 eV of the edge.", "A density-of-states mass gives the effective density of states at 300 K, and can lie under the conductivity mass where a band isn't parabolic.", "Values are capped at 50 mₑ. A heavier mass is only rough, and the interpolation's noise can make it far too light.", "The remaining notes are on the crystal's structure and ground state.", "In a crystal of molecules, the gap in r²SCAN+rVV10 was typically 35 to 45% narrower than by G₀W₀ in our tests."], "caution": "Some of these results are doubtful; see the notes after them.", "structure": {"cell": {"a": 12.494, "b": 8.621, "c": 12.451, "beta": 115.05}, "sites": [["Na", "4a", -0.0016, 0.0373, -0.0029], ["Na", "4a", 0.2347, 0.4618, 0.7462], ["H", "4a", 0.0034, 0.4613, 0.2562], ["H", "4a", 0.0283, 0.2045, 0.6569], ["H", "4a", 0.0524, 0.369, 0.9349], ["H", "4a", 0.0518, 0.2545, 0.1898], ["H", "4a", 0.0995, 0.3828, 0.4968], ["H", "4a", 0.1373, 0.1149, 0.2427], ["H", "4a", 0.1356, 0.2331, 0.8526], ["H", "4a", 0.1588, 0.2836, 0.0344], ["H", "4a", 0.1839, 0.2442, 0.5619], ["H", "4a", 0.1966, 0.1226, 0.7964], ["H", "4a", 0.2461, 0.0125, 0.6517], ["H", "4a", 0.2546, 0.0187, 0.5303], ["H", "4a", 0.2614, 0.3706, 0.4704], ["H", "4a", 0.3022, 0.2237, 0.2131], ["H", "4a", 0.2917, 0.2627, 0.3874], ["H", "4a", 0.3483, 0.3262, 0.1375], ["H", "4a", 0.429, 0.2146, 0.0468], ["H", "4a", 0.4465, 0.2677, 0.851], ["H", "4a", 0.4732, 0.385, 0.7732], ["H", "4a", 0.4757, 0.0186, 0.6212], ["C", "4a", 0.3754, 0.0066, 0.8906], ["O", "4a", 0.0375, 0.4502, 0.1984], ["O", "4a", 0.0554, 0.1399, 0.1913], ["O", "4a", 0.0884, 0.2669, 0.9588], ["O", "4a", 0.1578, 0.2226, 0.7853], ["O", "4a", 0.1804, 0.3582, 0.5538], ["O", "4a", 0.2035, 0.0468, 0.5696], ["O", "4a", 0.2838, 0.3162, 0.1633], ["O", "4a", 0.2906, 0.061, 0.3028], ["O", "4a", 0.3016, 0.3682, 0.4171], ["O", "4a", 0.3643, 0.0348, 0.9862], ["O", "4a", 0.4335, 0.3757, 0.8264], ["O", "4a", 0.4546, 0.3156, 0.0857], ["O", "4a", 0.47, 0.0471, 0.8803]], "relaxed_in": "r²SCAN+rVV10", "starting_structure": "a measured one from the Crystallography Open Database"}, "values": {"electron_mass_mₑ": 0.57, "electron_masses_by_direction_mₑ": {"at 8° from a": 0.55, "at 8° from the normal to the ab plane": 0.56, "along b": 0.6}, "electron_density_of_states_mass_mₑ": 0.57, "effective_density_of_conduction_states_at_300_K_per_cm3": 1.1e+19, "conduction_bottom_at": "Γ", "distance_to_the_next_conduction_band_eV": 1.02, "hole_mass_mₑ": "over 50", "hole_masses_by_direction_mₑ": {"at 2° from c": 20, "along b": "over 50", "at 2° from the normal to the bc plane": "over 50"}, "hole_density_of_states_mass_mₑ": 22, "effective_density_of_valence_states_at_300_K_per_cm3": 2.6e+21, "valence_top_at": "Γ", "distance_to_the_next_valence_band_eV": 0.0}, "ground_state": {"method": "r²SCAN+rVV10", "program": "dft", "energy_above_hull_meV_per_atom": 0, "magnetic_order": "none"}, "notes_on_the_results": {"notes": ["Holes, whose edge lies at Γ: 20.5 mₑ at 2° from c, 250 along b and 360 at 2° from the normal to the bc plane, with a harmonic mean of 54. Their density-of-states mass, with all bands and valleys, is 21.9 mₑ. At the edge's own wavevector, the next band lies 0.07 eV lower. Among the states within 0.1 eV of the edge, that vertical distance falls to zero.", "The interpolation failed our checks on a uniform k-mesh of 96 points, so these masses are from one of 288, with any finer points near the band edges."], "on_the_method": {"known_error": "We have no test on crystals of molecules or on bands as narrow as its holes', whose masses depend strongly on the functional, and whose real carriers often hop as small polarons."}}, "run_times": {"this_property": ["r²SCAN+rVV10 single point with band energies, 14 runs (72 atoms, 18 k-points): from 12 s (bands at 12 k-points) to 3.2 min (bands at 320 k-points) on 16 vCPUs, summing to 20 min.", "BoltzTraP2, band interpolation and Boltzmann transport (72 atoms, 4 bands, 283 irreducible k-points): 6 s on 4 vCPUs (Intel Xeon).", "BoltzTraP2, band interpolation and Boltzmann transport (72 atoms, 4 bands, 736 irreducible k-points): 24 s on 32 vCPUs (AMD EPYC).", "Together these used 5.5 vCPU-hours."]}}